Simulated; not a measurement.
{"formula": "SrMg2ZnSn", "space_group": "I4mm", "property": "orbital make-up of the electronic states", "method": {"name": "r²SCAN, with Löwdin's projections of the states", "program": "our DFT code", "known_error": "In our tests on 61 crystals, our DFT code and VASP agreed within 0.05 eV on a centre and 1 point on a share nine times in ten, but another choice of orbitals often changes a share by 10 to 60% of itself, and typically moves a centre by 0.1 eV, or by 0.3 for an early metal's d and 0.7 for a metal's p."}, "notes": ["Our DFT code projects the states on free atoms' orbitals, made orthogonal by Löwdin's method, and our own script averages over energy, so counts and shares are approximate.", "A shell's centre is the mean energy of the middle 80% of its filled states, over all its element's atoms, and its marks are the means around their 10% and 90% points. Its count includes its share of the bonds, so a formally empty shell has one too.", "In our tests against measurement (in arXiv:1505.05245 and arXiv:2007.11150), r²SCAN put the d states of Zn and Cd 1.6 to 3.2 eV too high.", "Energies are from the Fermi level, and states are counted down to −17 eV. A shell may have gaps between its marks, so its centre is a mean and needn't be a level. Weight in a distant band can pull a mark far out, and the centre too.", "Densities of states are of both spins, and are converged to about 5%, except beside narrow peaks and in dips. Those at the Fermi level are averaged over about 0.1 eV, so beside a steep edge they take in its tail.", "The empty d shell of Sr is projected on for the shares, and not for the counts.", "The d shell of Sr is wide enough to take in part of the neighbours' states, so its weight at the Fermi level can be too high.", "These states are calculated without spin–orbit coupling, which would split Sn 5p."], "caution": "Some of these results are doubtful; see the notes after them.", "structure": {"cell": {"a": 4.591, "c": 12.258}, "sites": [["Sr", "2a", 0, 0, 0], ["Mg", "4b", 0, 0.5, 0.2484], ["Zn", "2a", 0, 0, 0.6136], ["Sn", "2a", 0, 0, 0.3965]], "relaxed_in": "r²SCAN", "starting_structure": "a calculated one from the Open Quantum Materials Database"}, "values": {"filled_shells": {"Zn 3d": {"electrons_per_atom": 10.0, "centre_eV": -7.25, "lower_mark_eV": -7.4, "upper_mark_eV": -7.1}, "Sn 5s": {"electrons_per_atom": 1.7, "centre_eV": -7.21, "lower_mark_eV": -8.2, "upper_mark_eV": -3.3}, "Sn 5p": {"electrons_per_atom": 4.4, "centre_eV": -1.83, "lower_mark_eV": -4.0, "upper_mark_eV": -0.5}}, "states_at_the_fermi_level_per_eV_per_atom": 0.34, "mean_states_per_eV_per_atom_in_ranges_from_the_fermi_level": {"−1.5 to 0 eV": 0.53, "−0.3 to 0 eV": 0.38, "0 to 0.3 eV": 0.29, "0 to 1.5 eV": 0.3}, "shares_at_the_fermi_level_percent": {"Sr 4d": 25, "Sn 5p": 24, "Sn 5s": 1, "the rest": 49}, "states_at_the_fermi_level_per_eV_per_atom_of_its_element": {"Sr 4d": 0.42, "Zn 3d": 0.005, "Sn 5s": 0.021, "Sn 5p": 0.4}}, "ground_state": {"method": "r²SCAN", "program": "our DFT code", "energy_above_hull_meV_per_atom": 63, "magnetic_order": "none"}, "notes_on_the_results": {"notes": ["Within 1.5 eV of the Fermi level the density of states, per eV and atom and averaged over about 0.1 eV, is highest (0.76) at −0.60 eV. It stays above half of that from −1.38 to −0.12 eV. Within 1.5 eV of the Fermi level it is lowest (0.22) at +0.55 eV.", "The rest of the states lies in shells that aren't named, such as most elements' outer s, or in no orbital, as between the atoms. At the Fermi level it is so large that the named shells are a poor description. Most metals' empty p shells aren't projected on, so their neighbours' counts and shares take in part of that weight."]}, "run_times": {"this_property": ["Our DFT code, r²SCAN single point with density of states, 2 runs (5 atoms, 8×8×8 k-mesh, 15×15×15 k-mesh for the density of states): 43 s each on 4 vCPUs (AMD EPYC).", "Of these, the runs added for the analysis of the shells (methods run: r²SCAN) used 2.9 vCPU-minutes.", "Of these, the runs added for the analysis of the Fermi level (methods run: r²SCAN) used 2.9 vCPU-minutes.", "A calculation may also rest on runs that weren't added for it."]}}